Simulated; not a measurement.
{"material": "perovskite BaSnO₃, as a (110) film at −2% biaxial strain", "wanted": "its permittivity, soft modes and gap, as a capacitor's dielectric", "series": ["perovskite BaMO₃, as a (110) film at −2% biaxial strain: M changes", "perovskite BaSnO₃, as a (hkl) film at −2% biaxial strain: the film's plane changes", "perovskite BaSnO₃, as a (110) film under biaxial strain: the strain changes", "perovskite ASnO₃, as a (110) film at −2% biaxial strain: A changes"], "method": "Plane-wave PAW DFT in VASP 6.6.1 (a patched build, r10), at 0 K and without spin, in a neutral periodic cell, Ba₄Sn₄O₁₂. It has a cutoff of 600 eV, mostly the GW potentials, a correction for Pulay stress, and 16 k-points, moved a quarter of a step off Γ. The learned potential PET-MAD searched for distortions from 34 shaken starts, in 2 orientations, and PBEsol relaxed its lowest minimum. Each functional relaxed the atoms and the lattice itself, and went on downhill wherever a vibration at Γ was unstable, alone or with a strain, whose stiffness was taken from the learned potential. So only distortions with this cell's period were tried. The film is a bulk cell with no surfaces, which can stretch and shear out of its plane. Its strain is counted from the stress-free cell's lattice in the same functional, made cubic at its own volume, and is positive in tension. Force constants are by central differences: along all 57 directions in PBEsol, and along the soft and polar ones (9 in r²SCAN+rVV10 and 10 in the LDA) in the others, with PBEsol's between the rest. Optical permittivities and Born charges are by perturbation theory, which VASP doesn't have for meta-GGAs. So each permittivity that is labelled r²SCAN+rVV10 has that functional's structure and forces, but PBEsol's optical part and Born charges on that structure. For fields of 1 MV/cm, the atoms are relaxed at fixed strain under the field's forces on their zero-field Born charges, with the symmetry that the field leaves. Gaps are on a finer mesh through Γ. A hybrid's is for the r²SCAN+rVV10 structure, as PBEsol's gap there plus the hybrid's change from it on a coarse mesh. The dielectric-dependent hybrid is PBE0 with its share of exact exchange set to 1 over PBEsol's mean optical permittivity there.", "definitions": "Permittivities are relative and at fixed strain, for one domain with classical ions at 0 K, and have no part from moving walls, hopping defects or carriers. a, b and c are the conventional axes of the ideal perovskite structure, as this cell deforms them. Where it shears them, values along a, b and c are along the three perpendicular directions that lie nearest to them. A mean is a third of the trace. A numerical range is for every force constant being 0.1 eV/Å² stiffer or softer, and a permittivity is given as over a value where a direction that carries a dipole is too flat to resolve. The permittivity between two fields is the change in electric displacement over the change in field, each applied to the relaxed cell. An axis's soft mode is the lowest transverse vibration that gives at least a tenth of the ions' permittivity along it, or else the one that gives most. Where several give about a tenth, a slight change in the forces can change which that is. Even with no strain, a film's plane can split equal vibrations, and so their share. A negative frequency is an imaginary one. A polar distortion is one that allows a polarisation which the ions on their ideal sites wouldn't, and may be only a dopant's off-centring. Shifts are from the nearest ideal sites, less the anions' mean shift. Their polarisation has no part from the electrons, and includes that of the atoms that move around a dopant or vacancy, which isn't ferroelectricity. Space groups hold within 0.012 Å, and coordinations are Hoppe's effective ones. A cell's framework is the bonds of the cations on Sn's sites, up to 1.3 times each one's mean length. The cell counts as its phase while it keeps most of the ideal framework's bonds, gains few others, and keeps roughly its shape, so it may be tilted, distorted, or rebuilt around a dopant.", "known_errors": ["Against measurements, where the first method is judged by marks that were set beforehand. In these checks alone, a cell with any polar distortion counts as having a 1/ε of 0, since none of the measured crystals is ferroelectric.", "1/ε of zirconates, hafnates, scandates and like perovskites at room temperature, in r²SCAN+rVV10, PBEsol and the LDA: 22 values are off by a mean 10%, 13% and 11%, or with signs −2.5%, −8% and −2.3% (mark 20%). That passes.", "1/ε between undoped oxides or their axes, in r²SCAN+rVV10, PBEsol and the LDA: 20 changes are off by 23%, 24% and 26% of their mean size (mark 50%); the sign is right in 20, 20 and 20 of 20 (mark 80%). That passes. Scored again afterwards, with each polar cell's own permittivity: 20 changes are off by 24%, 26% and 26% of their mean size; the sign is right in 20, 19 and 20 of 20.", "Anatase's soft mode under strain, with no measurement on strained rutile, in r²SCAN+rVV10, PBEsol and the LDA: 3 changes are off by 113%, 121% and 62% of their mean size (mark 50%); the sign is right in 3, 3 and 3 of 3 (mark 100%). That misses.", "The permittivity in a field has no check against measurements for such oxides.", "Undoped oxides' soft modes at room temperature, in r²SCAN+rVV10, PBEsol and the LDA: 11 values are off by a mean 17%, 27% and 15%, or with signs −14%, −27% and −9% (mark 15%). That misses.", "Lattice constants from rutile to RuO₂, IrO₂ and SnO₂, in r²SCAN+rVV10, PBEsol and the LDA: 6 changes are off by 10%, 17% and 16% of their mean size (mark 20%); the sign is right in 6, 6 and 6 of 6 (mark 100%). That passes.", "Undoped oxides' lattice constants at room temperature, in r²SCAN+rVV10, PBEsol and the LDA: 12 values are off by a mean 0.2%, 0.3% and 1.2%, or with signs −0.2%, −0.3% and −1.2% (mark 0.5%). That passes.", "Undoped oxides' optical permittivity, which for the first method is PBEsol's on its structure, in r²SCAN+rVV10, PBEsol and the LDA: 7 values are off by a mean 15%, 16% and 15%, or with signs 15%, 16% and 15% (mark 10%). That misses.", "Undoped oxides' gaps, mostly optical ones, in HSE06, the dielectric-dependent hybrid, r²SCAN+rVV10, PBEsol and the LDA: 18 values are off by a mean 8%, 6%, 29%, 42% and 40%, or with signs −2.6%, 3.0%, −29%, −42% and −40% (mark 10%); 11 changes are off by 38%, 20%, 38%, 48% and 43% of their mean size (mark 50%); the sign is right in 10, 11, 10, 9 and 10 of 11 (mark 80%). That passes.", "A ferroelectric cell's permittivity is that of one frozen domain. So a dopant or strain that makes it more polar can lower it here, and yet raise it at room temperature, by bringing the Curie point nearer. No such permittivity has a check against measurements.", "A finer k-mesh moved a soft mode's force constant by up to 0.1 eV/Å² in rutile, anatase and SrTiO₃, which is about 3% of a permittivity of 100, and 30% of one of 1,000. Equivalent axes can differ by as much. Four cases were repeated whole on finer meshes, which moved their gaps by under 1%.", "In the first 63 repeats in Quantum ESPRESSO, with other potentials, PBEsol's 1/ε differed by a median 3%. Soft crystals differed more: KTaO₃'s permittivity was about 330 here and 2,500 there, and BaO's 109 and 75.", "The learned potential slightly favours polar forms. Of the first 135 cells that were searched again from another seed, two ended lower, by 1 and 4 meV per formula unit. "], "static_permittivity_normal_to_the_film": {"r²SCAN+rVV10": 18.9, "PBEsol": 19.3, "LDA": 18.5}, "static_permittivity_along_a_b_c": {"r²SCAN+rVV10": [17.9, 17.9, 15.6], "PBEsol": [19.3, 19.3, 17.4], "LDA": [18.3, 18.3, 16.6]}, "mean_static_permittivity": {"r²SCAN+rVV10": 17.1, "PBEsol": 18.7, "LDA": 17.8}, "principal_static_permittivities": {"r²SCAN+rVV10": [15.6, 16.9, 18.9], "PBEsol": [17.4, 19.3, 19.3], "LDA": [16.6, 18.2, 18.5]}, "optical_permittivity_along_a_b_c": {"PBEsol on the r²SCAN+rVV10 structure": [4.82, 4.82, 4.76], "PBEsol": [4.9, 4.9, 4.84], "LDA": [4.73, 4.73, 4.68]}, "normal to the film": {"static_permittivity's_numerical_range": {"r²SCAN+rVV10": [18.6, 19.2], "PBEsol": [19.1, 19.6], "LDA": [18.2, 18.7]}, "permittivity_between_fields_of_±1_MV_per_cm": {"r²SCAN+rVV10": 18.9, "PBEsol": 19.3, "LDA": 18.5}, "polarisation_gained_in_each_field_uC_per_cm2": {"r²SCAN+rVV10": [1.59, 1.59], "PBEsol": [1.62, 1.62], "LDA": [1.55, 1.55]}, "energy_stored_in_each_field_J_per_cm3": {"r²SCAN+rVV10": [0.79, 0.79], "PBEsol": [0.8, 0.8], "LDA": [0.77, 0.77]}}, "soft_mode_along_a_b_c_per_cm": {"r²SCAN+rVV10": [132, 132, 144], "PBEsol": [132, 132, 135], "LDA": [137, 137, 141]}, "its_share_of_the_ions'_permittivity": {"r²SCAN+rVV10": [0.18, 0.18, 0.27], "PBEsol": [0.12, 0.12, 0.29], "LDA": [0.12, 0.12, 0.27]}, "the_cell's_lowest_and_highest_optical_vibration_per_cm": {"PBEsol": [76, 760]}, "gap_eV": {"r²SCAN+rVV10": 1.94, "PBEsol": 1.33, "LDA": 1.61, "HSE06": 2.97, "dielectric-dependent hybrid": 3.29}, "dielectric-dependent_hybrid's_share_of_exact_exchange": 0.208, "space_group": {"r²SCAN+rVV10": "Cmmm", "PBEsol": "Imma", "LDA": "Imma"}, "a_b_c_A": {"r²SCAN+rVV10": [4.106, 4.106, 4.039], "PBEsol": [4.113, 4.113, 4.04], "LDA": [4.077, 4.077, 4.003]}, "angles_deg": {"r²SCAN+rVV10": [90.0, 90.0, 88.1], "PBEsol": [90.0, 90.0, 88.0], "LDA": [90.0, 90.0, 88.0]}, "volume_per_formula_unit_A3": {"r²SCAN+rVV10": 68.06, "PBEsol": 68.31, "LDA": 66.5}, "mean_polar_shift_of_Sn_along_a_b_c_A": {"r²SCAN+rVV10": [0.0, 0.0, 0.0], "PBEsol": [0.0, 0.0, 0.0], "LDA": [0.0, 0.0, 0.0]}, "mean_angle_at_the_anions_that_join_octahedra_deg": {"r²SCAN+rVV10": 180.0, "PBEsol": 171.3, "LDA": 171.9}, "saddles_that_it_left": {"PBEsol": ["Cmmm, with a vibration of 79i per cm, for a gain of 7.26 meV per formula unit"]}, "as_a_film": {"normal_along_a_b_c": [0.71, 0.71, 0.0], "mean_stress_in_the_plane_GPa": {"r²SCAN+rVV10": -7.4, "PBEsol": -6.1, "LDA": -6.7}, "energy_over_the_stress-free_cell_meV_per_formula_unit": {"r²SCAN+rVV10": 62.9, "PBEsol": 51.1, "LDA": 54.9}}, "what_explains_them_in_r²SCAN+rVV10": {"by_element": {"Ba": {"mean_bond_A": 2.886, "shortest_bond_A": 2.856, "coordination": 12.0, "largest_shift_A": 0.0, "mean_PBEsol_born_charge_along_a_b_c_e": [2.79, 2.79, 2.8]}, "Sn": {"mean_bond_A": 2.041, "shortest_bond_A": 2.019, "coordination": 6.0, "largest_shift_A": 0.0, "mean_PBEsol_born_charge_along_a_b_c_e": [4.42, 4.42, 4.38]}, "O": {"largest_shift_A": 0.0, "mean_PBEsol_born_charge_along_a_b_c_e": [-2.4, -2.4, -2.39]}}, "framework's_bonds": {"ideal": 24, "lost": 0, "new": 0}, "valence_edge": {"over_the_mean_potential_at_the_oxygen_cores_eV": 121.91, "elements'_shares": {"O": 0.99}}, "conduction_edge": {"over_the_mean_potential_at_the_oxygen_cores_eV": 123.85, "elements'_shares": {"Sn": 0.7, "O": 0.3}}}, "changes": {"from": "perovskite BaSnO₃, as a (110) film at 0% biaxial strain", "1000 over the static permittivity normal to the film": {"r²SCAN+rVV10": -1.9, "PBEsol": 5.8, "LDA": 5.2, "methods_agree_on_the_sign": "no"}, "1000 over the mean static permittivity": {"r²SCAN+rVV10": 3.9, "PBEsol": 6.9, "LDA": 7.2, "methods_agree_on_the_sign": "yes"}, "the permittivity between fields of ±1 MV/cm normal to the film": {"r²SCAN+rVV10": 0.7, "PBEsol": -2.5, "LDA": -2.0, "methods_agree_on_the_sign": "no"}, "the gap, in eV": {"r²SCAN+rVV10": 0.32, "PBEsol": 0.37, "LDA": 0.39, "HSE06": 0.34, "dielectric-dependent hybrid": 0.39, "methods_agree_on_the_sign": "yes"}}, "r²SCAN+rVV10_structure": {"cell_A": [[4.106, 0.067, -4.039], [4.106, 0.067, 4.039], [-0.135, -8.211, 0.0]], "fractional_positions": {"Ba": "0.0000 0.0000 0.5000; 0.0000 0.0000 0.0000; 0.5000 0.5000 0.5000; 0.5000 0.5000 0.0000", "Sn": "0.0000 0.5000 0.7500; 0.0000 0.5000 0.2500; 0.5000 0.0000 0.7500; 0.5000 0.0000 0.2500", "O": "0.0000 0.5000 0.5000; 0.0000 0.5000 0.0000; 0.2500 0.2500 0.7500; 0.5000 0.0000 0.5000; 0.2500 0.2500 0.2500; 0.5000 0.0000 0.0000; 0.2500 0.7500 0.7500; 0.2500 0.7500 0.2500; 0.7500 0.2500 0.7500; 0.7500 0.7500 0.7500; 0.7500 0.2500 0.2500; 0.7500 0.7500 0.2500"}}, "notes_on_the_results": {"doubts": ["The functionals end in different space groups, which adds to their differences."]}, "run_times": ["a search with the learned potential PET-MAD, 2 runs (20 atoms): 66 to 73 s each on 16 vCPUs (AMD EPYC).", "PBEsol relaxation in VASP, 6 runs (20 atoms): 127 to 475 s each on 16 vCPUs (AMD EPYC, Intel Xeon).", "PBEsol forces on displaced atoms in VASP, 5 runs (20 atoms): 578 to 950 s each on 16 vCPUs (AMD EPYC, Intel Xeon).", "r²SCAN+rVV10 relaxation in VASP, 3 runs (20 atoms): 1,449 to 1,702 s each on 16 vCPUs (AMD EPYC, Intel Xeon).", "PBEsol permittivity and Born charges by perturbation theory in VASP, 3 runs (20 atoms): 1,013 to 1,136 s each on 16 vCPUs (AMD EPYC, Intel Xeon).", "r²SCAN+rVV10 forces on displaced atoms in VASP, 4 runs (20 atoms): 800 to 1,218 s each on 16 vCPUs (AMD EPYC).", "r²SCAN+rVV10 relaxation under constant forces in VASP (20 atoms): 783 s on 16 vCPUs (AMD EPYC).", "r²SCAN+rVV10 levels on a fine mesh in VASP (20 atoms): 519 s on 16 vCPUs (AMD EPYC).", "PBEsol relaxation under constant forces in VASP (20 atoms): 162 s on 16 vCPUs (AMD EPYC).", "PBEsol levels on a fine mesh in VASP, 3 runs (20 atoms): 127 to 255 s each on 16 vCPUs (AMD EPYC, Intel Xeon).", "LDA relaxation in VASP, 2 runs (20 atoms): 220 to 349 s each on 16 vCPUs (AMD EPYC).", "LDA forces on displaced atoms in VASP, 2 runs (20 atoms): 438 to 501 s each on 16 vCPUs (AMD EPYC).", "LDA permittivity and Born charges by perturbation theory in VASP (20 atoms): 926 s on 16 vCPUs (AMD EPYC).", "LDA relaxation under constant forces in VASP (20 atoms): 265 s on 16 vCPUs (AMD EPYC).", "LDA levels on a fine mesh in VASP (20 atoms): 154 s on 16 vCPUs (AMD EPYC).", "HSE06 single point in VASP, 2 runs (20 atoms): 387 to 479 s each on 32 vCPUs (AMD EPYC).", "dielectric-dependent hybrid single point in VASP (20 atoms): 445 s on 32 vCPUs (AMD EPYC)."]}